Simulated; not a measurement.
{"formula": "C7H9NO6S", "space_group": "P-1", "property": "relaxed structure and formation energy", "method": {"name": "r²SCAN+rVV10", "program": "dft", "known_error": "On molecular and organic crystals with hydrogen in our tests, none with a Hubbard U, it put 14 formation energies 0.1 eV per atom below their measured enthalpies, and made volumes 5% too small, on average. Its competing phases and elements may have used any of our builds. Put on one zero, their energies agreed within 0.13 meV per atom in nine of ten, but about one magnetic run in fifty ended in another state."}, "notes": ["The hull is built from a list of measured and predicted phases of these elements, in the same method. Most of those were relaxed by a learned potential and then loosely by DFT, which in a few left the potential's cell as it was.", "The formation energy leaves out zero-point energy, which matters with so much hydrogen, and in our tests those of compounds rich in N–H bonds lay 0.06 to 0.19 eV per atom below their measured enthalpies.", "The cohesive energy is relative to free atoms, and not to free molecules.", "An organic compound can lie far above the hull and still keep, since its bonds change only over high barriers.", "The groups are judged by their atoms' distances, and leave out bonds to metals.", "A label such as C1 counts that element's sites, in the structure's order.", "The formation energy is relative to graphite, H₂ molecules, O₂ molecules, N₂ molecules and orthorhombic S₈.", "Our list of phases has no other structure of this formula, so none was compared.", "In a crystal of molecules, the gap in r²SCAN+rVV10 was typically 35 to 45% narrower than by G₀W₀ in our tests."], "structure": {"cell": {"a": 5.069, "b": 7.428, "c": 11.769, "alpha": 93.11, "beta": 95.42, "gamma": 91.31}, "sites": [["C", "2i", -0.0072, 0.2415, 0.4856], ["C", "2i", 0.049, 0.7668, 0.3919], ["C", "2i", 0.0846, 0.2542, 0.2591], ["C", "2i", 0.1357, 0.8412, 0.7129], ["C", "2i", 0.1825, 0.8466, 0.5989], ["C", "2i", 0.2139, 0.3365, 0.4555], ["C", "2i", 0.2598, 0.3453, 0.3417], ["H", "2i", 0.0394, 0.7608, 0.9132], ["H", "2i", 0.1722, 0.2573, 0.819], ["H", "2i", 0.2386, 0.3675, 0.1217], ["H", "2i", 0.2505, 0.1414, 0.1213], ["H", "2i", 0.2682, 0.9117, 0.779], ["H", "2i", 0.2972, 0.854, 0.2911], ["H", "2i", 0.3527, 0.9219, 0.5757], ["H", "2i", 0.3481, 0.4019, 0.523], ["H", "2i", 0.4279, 0.4212, 0.3165], ["O", "2i", 0.1183, 0.2907, 0.6846], ["O", "2i", 0.2786, 0.8412, 0.3747], ["O", "2i", 0.2457, 0.2327, 0.899], ["O", "2i", 0.3596, 0.5888, 0.134], ["O", "2i", 0.3606, 0.911, 0.1671], ["O", "2i", 0.3671, 0.7842, 0.9726], ["N", "2i", 0.1374, 0.2515, 0.1396], ["S", "2i", 0.4423, 0.7594, 0.0928]], "relaxed_in": "r²SCAN+rVV10", "before_relaxation": {"source": "a measured one from the Crystallography Open Database", "space_group": "P-1", "cell": {"a": 5.206, "b": 7.577, "c": 11.837, "alpha": 93.36, "beta": 95.19, "gamma": 92.78}, "sites": [["C", "2i", 0.0006, 0.243, 0.4841], ["C", "2i", 0.0395, 0.7643, 0.3927], ["C", "2i", 0.0898, 0.2527, 0.259], ["C", "2i", 0.1292, 0.8385, 0.7128], ["C", "2i", 0.1745, 0.8428, 0.5995], ["C", "2i", 0.2192, 0.3341, 0.4538], ["C", "2i", 0.2645, 0.3411, 0.3407], ["H", "2i", 0.0087, 0.76, 0.9041], ["H", "2i", 0.2151, 0.2504, 0.8345], ["H", "2i", 0.2244, 0.3522, 0.1268], ["H", "2i", 0.2362, 0.1607, 0.1232], ["H", "2i", 0.2447, 0.8962, 0.7692], ["H", "2i", 0.2771, 0.8405, 0.3071], ["H", "2i", 0.3218, 0.9029, 0.5793], ["H", "2i", 0.336, 0.3909, 0.51], ["H", "2i", 0.4091, 0.4038, 0.32], ["O", "2i", 0.1237, 0.292, 0.6821], ["O", "2i", 0.2657, 0.8371, 0.3756], ["O", "2i", 0.2722, 0.2365, 0.9], ["O", "2i", 0.3377, 0.593, 0.1325], ["O", "2i", 0.3563, 0.9061, 0.1658], ["O", "2i", 0.3577, 0.7804, 0.9737], ["N", "2i", 0.1404, 0.2512, 0.1396], ["S", "2i", 0.4265, 0.758, 0.0923]]}}, "values": {"formation_energy_eV_per_atom": -0.616, "energy_above_hull_meV_per_atom": 140, "cohesive_energy_eV_per_atom": 4.78, "band_gap_eV": 3.53, "gap_is_direct": false, "least_direct_gap_eV": 3.63, "density_g_per_cm3": 1.77, "volume_Å3_per_atom": 9.17, "magnetic_order": "none", "covalent_groups_of_non_metals_per_formula_unit": {"C7H8NO2": 1, "HSO4": 1}, "dimensions_of_bonding": 0, "is_polar": false, "nearest_neighbours_Å": {"H–O": 1.01, "H–N": 1.03, "C–H": 1.08, "C–O": 1.23, "C–C": 1.38, "O–S": 1.45}, "neighbours": {"C1": "3 C (2 at 1.39 and 1 at 1.48 Å)", "C2": "2 O at 1.23 and 1.31 Å (124° apart) and 1 C at 1.48 Å", "C3": "2 C at 1.38 and 1.39 Å and 1 N at 1.46 Å", "C4, C5, C6 and C7": "1 H at 1.08 Å and 2 C at 1.38 to 1.39 Å (C–C–C 119 to 120°)", "H1 and H3": "1 N at 1.03 to 1.04 Å, facing 1 O at 1.73 to 1.74 Å (N–H···O 160 to 167°)", "H2 and H6": "1 O at 1.01 Å, facing 1 O at 1.60 to 1.61 Å (O–H···O 168°)", "H4": "1 N at 1.03 Å, facing 1 O at 1.90 Å (N–H···O 146°)", "H5, H7, H8 and H9": "1 C at 1.08 Å", "O1": "1 C at 1.23 Å", "O2": "1 H at 1.01 Å and 1 C at 1.31 Å", "O3": "1 H at 1.01 Å and 1 S at 1.57 Å", "O4, O5 and O6": "1 S at 1.45 to 1.48 Å", "N": "3 H (2 at 1.03 and 1 at 1.04 Å) and 1 C at 1.46 Å", "S": "4 O (2 at 1.45, 1 at 1.48 and 1 at 1.57 Å)"}, "lowest_mixture_of_other_formulas": [{"formula": "NH4HCO3", "space_group": "Pccn", "share_of_atoms": 0.417, "formation_energy_eV_per_atom": -0.965, "structure_is_from": "the Materials Project"}, {"formula": "H2O", "space_group": "R-3", "share_of_atoms": 0.25, "formation_energy_eV_per_atom": -1.067, "structure_is_from": "the Materials Project"}, {"formula": "C", "share_of_atoms": 0.229}, {"formula": "CO2", "space_group": "Pa-3", "share_of_atoms": 0.062, "formation_energy_eV_per_atom": -1.384, "structure_is_from": "the Materials Project"}, {"formula": "S", "share_of_atoms": 0.042}], "energy_above_that_mixture_meV_per_atom": 140}, "measured": ["Measured at 293 K: a = 5.206 Å, b = 7.577 Å, c = 11.837 Å, α = 93.36°, β = 95.19° and γ = 92.78° (Acta Crystallographica E, 2007; COD 2213271). The relaxed volume is 5.0% smaller. In the measured cell, the relaxed fractional coordinates put every atom but H within 0.14 Å of its measured place, and every H within 0.29 Å. A measured place of H is often rough, above all where it was found with X-rays, which hardly see H and put it too near the atom that it is bonded to.", "Measured: volume 9.66 Å³/atom (293 K, diffraction)."], "notes_on_the_results": {"notes": ["DFT reaches this structure both by itself and after a learned potential has taken the relaxation's first steps. No distortion of lower symmetry was looked for, except any that an order of spins or orbitals brings, so the crystal may be unstable against one.", "Its volume ends 5% smaller than in the measured structure from which it began. The calculation leaves out thermal and zero-point expansion.", "The strongest bonds, judged by their lengths, form separate C₇H₈O₂N and HSO₄ groups, and the shortest contact between those is H–O at 1.60 Å. Between atoms other than H it is O–O at 2.59 Å.", "No moments survive from a start with parallel spins.", "The band gap is indirect, from the zone-boundary point k = (0.5, −0.5, 0) to the zone-boundary point k = (0.5, 0, 0). The least direct gap lies at the zone-boundary point k = (0.5, 0, 0). Here k is in the reciprocal axes of the conventional cell."]}, "run_times": {"relaxation_and_ground_state": ["The learned potential PET-MAD, first guess at the structure, which DFT may not use (48 atoms): 23 s on 4 vCPUs (Intel Xeon).", "r²SCAN+rVV10 single point, 2 runs (48 atoms, 20 k-points, spin-polarised): 13 to 15 s each on 16 vCPUs (AMD EPYC).", "r²SCAN+rVV10 relaxation, 3 runs (48 atoms): from 16 s (16 k-points, 11 steps) to 49 s (20 k-points, 12 steps) on 16 vCPUs, summing to 87 s.", "r²SCAN+rVV10 single point with band energies, 3 runs (48 atoms, 24 k-points): from 11 s (bands at 15 k-points) to 19 s (bands at 111 k-points) on 16 vCPUs (AMD EPYC), summing to 42 s.", "Together these used 43 vCPU-minutes."]}}